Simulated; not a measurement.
{"material": "ScSn₂ on InP(001)", "family": "metallic compounds on III–V and II–VI semiconductors", "design": {"semiconductor": "InP", "face": "(001)", "contact": "ScSn2"}, "name": "ScSn₂ on InP(001)", "semiconductor": "InP", "semiconductor_face": "(001)", "contact": "ScSn2", "contact_structure": "relaxed from COD 2003934", "contact_space_group": "I4_1/amd", "spin": "none, so any magnetic order is left out", "terminating_element": null, "segregated_element": null, "method": "Periodic cells of alternating semiconductor and contact, each with two interfaces and its own orientation of the contact, which takes the strain. The learned potential PET-MAD chose each cell's endings and arrangement. Our DFT code then relaxed all but the semiconductor's middle in r²SCAN (PAW, 480 eV). A barrier joins r²SCAN's Fermi level to the bulk's HSE06 band edges through the electrostatic potential in that middle, with spin–orbit coupling in the valence edge. It and the interface energy are means of the cell's two interfaces. The interface energy is against the bulk semiconductor and the strained contact, whose strain energy is the learned potential's, at the chemical potentials given, which are in the middle of any range that is left free, and against the pure element for any added atoms. That with no reservoir has each cell at the potentials that favour it least, of those that the two crystals allow. A relaxation has settled once its forces are under 0.12 eV/Å and the next step promises under 0.03 eV, or once they are under 0.35 eV/Å and two steps have gained under 0.03 eV.", "check_against_measurements": {"summary": "This method failed its comparison with measurements on such contacts. Against 47 published barriers of cleanly laid contacts on III–V crystals, nearly all pure metals and two on an antimony-covered face, it was 0.30 eV off (root mean square), and 0.19 eV too low on average. The difference between two contacts on one crystal was 0.22 eV off, which is worse than the 0.17 eV of predicting none, though the difference between two semiconductors under one metal did beat that. These compounds, the ordered alloys and interface energies are unchecked. So these values are this method's, and aren't known to be a real contact's.", "properties": {}}, "notes": ["every interface is clean and at 0 K; the search lets the outer 3 to 4 Å of each crystal mix, which for a reactive metal can take up most or all of the contact, as that may be only 11 Å thick", "the search is short and can miss the lowest arrangement, and the barriers have no image lowering or band bending", "the k-mesh is shifted to leave out the zone's centre, so states at a band's very edge aren't sampled; a negative barrier means that the Fermi level lies in the band, and its size is rough", "VASP supplied the band edges' small steps from the k-mesh to the true extrema, and the spin–orbit shift"], "caution": "Some of these results are doubtful; see the notes after them.", "electron_barrier_eV": 0.27, "hole_barrier_eV": 1.07, "hse06_band_gap_eV": 1.34, "interface_energy_J_per_m2": 0.01, "interface_energy_with_no_reservoir_J_per_m2": 0.69, "values_are": "means over the cells", "cells_without_a_result": 0, "barrier_standard_error_eV": 0.31, "barrier_standard_error_is": "from these cells' scatter", "chemical_potentials_against_the_elements_eV": {"In": -0.38, "P": -0.38, "Sc": -0.85, "Sn": -0.43}, "cells": [{"contact_face": "(001)", "contact_strains_percent": [-1.5, -1.5], "area_angstrom2": 69.7, "formula": "In32P36Sc16Sn24", "electron_barrier_eV": 0.58, "hole_barrier_eV": 0.76, "interface_energy_J_per_m2": -0.1, "k_mesh": [4, 4, 1], "largest_force_eV_per_angstrom": 0.04, "relaxation_settled": true, "thickest_mixed_layer_angstrom": 0.0, "contact_atoms": 40, "contact_atoms_over_3.6_angstrom_from_the_semiconductors": 24, "structure_from_the_learned_potential": {"lattice_angstrom": [[8.349, 0.0, 0.0], [0.0, 8.349, 0.0], [2.086, -2.086, 38.503]], "species": ["Sc", "Sc", "Sc", "Sc", "Sn", "Sn", "Sn", "Sn", "Sn", "Sn", "Sn", "Sn", "Sc", "Sc", "Sc", "Sc", "P", "P", "P", "P", "In", "In", "In", "In", "P", "P", "P", "P", "In", "In", "In", "In", "P", "P", "P", "P", "In", "In", "In", "In", "P", "P", "P", "P", "In", "In", "In", "In", "P", "P", "P", "P", "In", "In", "In", "In", "P", "P", "P", "P", "In", "In", "In", "In", "P", "P", "P", "P", "In", "In", "In", "In", "P", "P", "P", "P", "In", "In", "In", "In", "P", "P", "P", "P", "Sc", "Sc", "Sc", "Sc", "Sn", "Sn", "Sn", "Sn", "Sn", "Sn", "Sn", "Sn", "Sc", "Sc", "Sc", "Sc", "Sn", "Sn", "Sn", "Sn", "Sn", "Sn", "Sn", "Sn"], "cartesian_positions_angstrom": [[6.254, 4.169, -16.857], [2.081, 4.17, -16.857], [2.08, 8.345, -16.857], [6.255, 8.346, -16.857], [8.34, 6.258, -16.28], [4.167, 6.259, -16.281], [4.166, 2.084, -16.277], [8.341, 2.085, -16.277], [2.081, 6.259, -14.26], [6.255, 6.259, -14.259], [6.255, 2.085, -14.256], [2.081, 2.085, -14.255], [8.343, 4.175, -13.526], [8.343, 8.349, -13.525], [4.169, 4.175, -13.526], [4.168, 8.349, -13.525], [4.175, 2.091, -11.884], [8.35, 2.09, -11.885], [8.349, 6.265, -11.886], [4.175, 6.264, -11.885], [2.086, 6.257, -10.359], [6.261, 2.082, -10.359], [6.261, 6.257, -10.359], [2.085, 2.082, -10.359], [6.262, 4.169, -8.859], [2.089, 4.17, -8.859], [2.089, 8.344, -8.858], [6.262, 8.344, -8.858], [4.174, 4.172, -7.386], [4.174, 8.347, -7.387], [-0.0, 4.173, -7.387], [-0.001, 8.346, -7.387], [4.175, 6.259, -5.899], [4.176, 2.084, -5.9], [0.001, 6.259, -5.898], [0.001, 2.084, -5.9], [6.262, 2.087, -4.428], [6.262, 6.262, -4.428], [2.087, 2.087, -4.428], [2.087, 6.262, -4.428], [6.262, 4.174, -2.952], [6.262, 0.0, -2.952], [2.087, 4.174, -2.952], [2.087, 0.0, -2.952], [0.0, 8.349, -1.476], [0.0, 4.174, -1.476], [4.174, 8.349, -1.476], [4.174, 4.174, -1.476], [0.0, 2.087, 0.0], [0.0, 6.262, 0.0], [4.174, 2.087, 0.0], [4.174, 6.262, 0.0], [2.087, 6.262, 1.476], [2.087, 2.087, 1.476], [6.262, 6.262, 1.476], [6.262, 2.087, 1.476], [2.087, 0.0, 2.952], [2.087, 4.174, 2.952], [6.262, 0.0, 2.952], [6.262, 4.174, 2.952], [4.174, 4.174, 4.428], [4.174, 8.349, 4.428], [0.0, 4.174, 4.428], [0.0, 0.0, 4.428], [4.177, 6.261, 5.899], [4.176, 2.087, 5.9], [0.002, 6.261, 5.898], [0.002, 2.087, 5.898], [6.263, 2.089, 7.386], [6.263, 6.264, 7.386], [2.087, 2.09, 7.385], [2.087, 6.264, 7.385], [6.262, 4.176, 8.857], [6.263, 8.35, 8.857], [2.09, 8.35, 8.857], [2.089, 4.176, 8.857], [8.35, 8.348, 10.357], [0.001, 4.173, 10.356], [4.176, 8.348, 10.358], [4.175, 4.173, 10.357], [8.342, 6.261, 11.881], [8.342, 2.086, 11.882], [4.167, 2.086, 11.882], [4.168, 6.261, 11.882], [6.254, 2.089, 13.522], [2.079, 6.264, 13.522], [2.079, 2.09, 13.523], [6.254, 6.264, 13.522], [8.34, 4.175, 14.261], [8.341, 8.349, 14.261], [4.166, 8.349, 14.262], [4.166, 4.175, 14.262], [8.339, 2.087, 16.279], [8.338, 6.262, 16.279], [4.164, 2.087, 16.28], [4.165, 6.262, 16.28], [2.077, 8.348, 16.852], [6.252, 4.174, 16.851], [6.252, 8.349, 16.852], [2.078, 4.175, 16.852], [6.256, 6.262, 19.249], [6.256, 2.087, 19.249], [2.082, 6.262, 19.249], [2.082, 2.087, 19.249], [-0.007, 4.174, 19.25], [-0.007, -0.0, 19.251], [4.167, 4.174, 19.25], [4.167, -0.0, 19.251]]}, "structure_relaxed_in_r2scan": {"lattice_angstrom": [[8.349, 0.0, 0.0], [0.0, 8.349, 0.0], [2.083, -2.084, 38.462]], "species": ["Sc", "Sc", "Sc", "Sc", "Sn", "Sn", "Sn", "Sn", "Sn", "Sn", "Sn", "Sn", "Sc", "Sc", "Sc", "Sc", "P", "P", "P", "P", "In", "In", "In", "In", "P", "P", "P", "P", "In", "In", "In", "In", "P", "P", "P", "P", "In", "In", "In", "In", "P", "P", "P", "P", "In", "In", "In", "In", "P", "P", "P", "P", "In", "In", "In", "In", "P", "P", "P", "P", "In", "In", "In", "In", "P", "P", "P", "P", "In", "In", "In", "In", "P", "P", "P", "P", "In", "In", "In", "In", "P", "P", "P", "P", "Sc", "Sc", "Sc", "Sc", "Sn", "Sn", "Sn", "Sn", "Sn", "Sn", "Sn", "Sn", "Sc", "Sc", "Sc", "Sc", "Sn", "Sn", "Sn", "Sn", "Sn", "Sn", "Sn", "Sn"], "cartesian_positions_angstrom": [[6.255, 4.172, -16.864], [2.081, 4.172, -16.864], [2.081, 8.346, -16.864], [6.255, 8.347, -16.864], [8.343, 6.259, -16.279], [4.169, 6.259, -16.279], [4.168, 2.085, -16.278], [8.343, 2.085, -16.278], [2.081, 6.26, -14.276], [6.256, 6.26, -14.275], [6.256, 2.085, -14.275], [2.081, 2.085, -14.274], [8.343, 4.173, -13.523], [8.343, 8.348, -13.523], [4.168, 4.173, -13.523], [4.168, 8.348, -13.523], [4.174, 2.086, -11.904], [8.348, 2.086, -11.904], [8.348, 6.261, -11.904], [4.174, 6.261, -11.904], [2.086, 6.259, -10.352], [6.26, 2.085, -10.352], [6.26, 6.259, -10.352], [2.086, 2.085, -10.352], [6.262, 4.172, -8.866], [2.087, 4.172, -8.866], [2.087, 8.347, -8.866], [6.262, 8.347, -8.866], [4.174, 4.174, -7.386], [4.174, 8.348, -7.386], [-0.0, 4.174, -7.386], [-0.0, 8.348, -7.386], [4.174, 6.261, -5.909], [4.174, 2.086, -5.91], [-0.0, 6.261, -5.91], [-0.0, 2.086, -5.91], [6.262, 2.087, -4.428], [6.262, 6.262, -4.428], [2.087, 2.087, -4.428], [2.087, 6.262, -4.428], [6.262, 4.174, -2.952], [6.262, 0.0, -2.952], [2.087, 4.174, -2.952], [2.087, 0.0, -2.952], [0.0, 8.349, -1.476], [0.0, 4.174, -1.476], [4.174, 8.349, -1.476], [4.174, 4.174, -1.476], [0.0, 2.087, 0.0], [0.0, 6.262, 0.0], [4.174, 2.087, 0.0], [4.174, 6.262, 0.0], [2.087, 6.262, 1.476], [2.087, 2.087, 1.476], [6.262, 6.262, 1.476], [6.262, 2.087, 1.476], [2.087, 0.0, 2.952], [2.087, 4.174, 2.952], [6.262, 0.0, 2.952], [6.262, 4.174, 2.952], [4.174, 4.174, 4.428], [4.174, 8.349, 4.428], [0.0, 4.174, 4.428], [0.0, 0.0, 4.428], [4.172, 6.262, 5.911], [4.172, 2.087, 5.911], [-0.002, 6.262, 5.91], [-0.002, 2.087, 5.91], [6.26, 2.088, 7.388], [6.26, 6.262, 7.388], [2.085, 2.088, 7.388], [2.085, 6.262, 7.388], [6.258, 4.175, 8.868], [6.258, 8.349, 8.869], [2.084, 8.349, 8.868], [2.084, 4.175, 8.868], [8.345, 8.349, 10.355], [-0.004, 4.175, 10.355], [4.171, 8.349, 10.356], [4.171, 4.175, 10.356], [8.34, 6.262, 11.908], [8.34, 2.088, 11.908], [4.166, 2.088, 11.908], [4.166, 6.262, 11.908], [6.252, 2.088, 13.528], [2.078, 6.262, 13.528], [2.078, 2.088, 13.528], [6.252, 6.262, 13.528], [8.338, 4.175, 14.282], [8.338, 8.349, 14.282], [4.164, 8.349, 14.282], [4.164, 4.175, 14.282], [8.337, 2.088, 16.285], [8.337, 6.262, 16.285], [4.163, 2.088, 16.286], [4.163, 6.262, 16.286], [2.075, 8.35, 16.871], [6.25, 4.175, 16.871], [6.25, 8.35, 16.871], [2.076, 4.175, 16.871], [6.253, 6.263, 19.237], [6.253, 2.088, 19.237], [2.078, 6.263, 19.237], [2.078, 2.088, 19.237], [-0.009, 4.176, 19.236], [-0.009, 0.001, 19.236], [4.165, 4.176, 19.236], [4.165, 0.001, 19.236]]}}, {"contact_face": "(001)", "contact_strains_percent": [-1.5, -1.5], "area_angstrom2": 87.1, "formula": "In40P47Sc32Sn50", "electron_barrier_eV": -0.04, "hole_barrier_eV": 1.38, "interface_energy_J_per_m2": 0.12, "rough_electron_barriers_at_the_semiconductors_upper_and_lower_faces_from_the_field_in_its_middle_eV": [-0.38, 0.3], "k_mesh": [4, 4, 1], "largest_force_eV_per_angstrom": 0.061, "relaxation_settled": true, "thickest_mixed_layer_angstrom": 2.6, "contact_atoms": 82, "contact_atoms_over_3.6_angstrom_from_the_semiconductors": 63, "structure_from_the_learned_potential": {"lattice_angstrom": [[4.174, 8.349, 0.0], [-8.349, 4.174, 0.0], [1.483, 0.727, 47.839]], "species": ["Sn", "Sn", "Sn", "Sn", "Sn", "Sn", "Sn", "Sn", "Sn", "P", "P", "Sc", "Sc", "Sc", "Sc", "Sc", "Sn", "P", "P", "P", "P", "P", "In", "In", "In", "In", "In", "P", "P", "P", "P", "P", "In", "In", "In", "In", "In", "P", "P", "P", "P", "P", "In", "In", "In", "In", "In", "P", "P", "P", "P", "P", "In", "In", "In", "In", "In", "P", "P", "P", "P", "P", "In", "In", "In", "In", "In", "P", "P", "P", "P", "P", "In", "In", "In", "In", "In", "P", "P", "P", "P", "P", "In", "In", "In", "In", "In", "P", "P", "P", "P", "P", "In", "In", "In", "In", "In", "Sc", "P", "P", "P", "P", "Sn", "P", "Sc", "Sc", "Sc", "Sc", "Sc", "Sc", "Sn", "Sn", "Sn", "Sn", "Sn", "Sn", "Sn", "Sn", "Sn", "Sc", "Sc", "Sc", "Sc", "Sc", "Sn", "Sn", "Sn", "Sn", "Sn", "Sn", "Sn", "Sn", "Sn", "Sn", "Sc", "Sc", "Sc", "Sc", "Sc", "Sn", "Sn", "Sn", "Sn", "Sn", "Sn", "Sn", "Sn", "Sn", "Sn", "Sc", "Sc", "Sc", "Sc", "Sc", "Sn", "Sn", "Sn", "Sn", "Sn", "Sn", "Sn", "Sn", "Sn", "Sn", "Sc", "Sc", "Sc", "Sc", "Sc"], "cartesian_positions_angstrom": [[-0.651, 10.45, -16.231], [1.439, 7.861, -16.232], [-3.832, 11.197, -16.084], [-1.589, 7.524, -16.04], [-0.022, 1.823, -16.035], [0.89, 4.798, -15.989], [-5.314, 5.513, -15.942], [-4.55, 8.351, -15.852], [-2.299, 4.482, -15.882], [-1.988, 10.906, -14.042], [2.037, 8.684, -13.89], [2.19, 6.162, -13.592], [-0.507, 3.917, -13.505], [-4.218, 4.15, -13.478], [-0.445, 8.692, -13.394], [-7.968, 4.38, -13.42], [-3.435, 8.358, -13.112], [-0.056, 6.175, -12.132], [-4.202, 6.175, -11.873], [-4.266, 10.547, -11.818], [0.067, 2.141, -11.78], [-4.1, 2.246, -11.733], [-2.085, 6.175, -10.416], [1.934, 6.241, -10.346], [-2.054, 10.484, -10.322], [-6.218, 6.299, -10.302], [-2.027, 2.061, -10.294], [-2.088, 8.314, -8.949], [2.064, 8.31, -8.859], [2.088, 4.196, -8.838], [-2.048, 4.17, -8.833], [-6.275, 4.198, -8.827], [-0.033, 8.352, -7.4], [-4.161, 4.177, -7.379], [-4.147, 8.349, -7.403], [-0.021, -0.016, -7.371], [0.012, 4.181, -7.346], [-4.176, 2.082, -5.916], [-4.172, 6.268, -5.913], [-4.166, 10.42, -5.908], [-0.004, 2.077, -5.903], [0.0, 6.279, -5.901], [2.087, 6.262, -4.428], [-2.087, 2.087, -4.428], [-2.087, 6.262, -4.428], [-2.087, 10.436, -4.428], [-6.262, 6.262, -4.428], [2.087, 8.349, -2.952], [-2.087, 4.174, -2.952], [-2.087, 8.349, -2.952], [-6.262, 4.174, -2.952], [2.087, 4.174, -2.952], [-4.174, 8.349, -1.476], [0.0, 0.0, -1.476], [0.0, 4.174, -1.476], [0.0, 8.349, -1.476], [-4.174, 4.174, -1.476], [-4.174, 10.436, 0.0], [0.0, 2.087, 0.0], [0.0, 6.262, 0.0], [-4.174, 2.087, 0.0], [-4.174, 6.262, 0.0], [-2.087, 6.262, 1.476], [-2.087, 10.436, 1.476], [-6.262, 6.262, 1.476], [2.087, 6.262, 1.476], [-2.087, 2.087, 1.476], [-2.087, 8.349, 2.952], [-6.262, 4.174, 2.952], [2.087, 4.174, 2.952], [2.087, 8.349, 2.952], [-2.087, 4.174, 2.952], [0.0, 4.174, 4.428], [0.0, 8.349, 4.428], [-4.174, 4.174, 4.428], [-4.174, 8.349, 4.428], [0.0, 0.0, 4.428], [-0.007, 6.262, 5.899], [-4.161, 2.092, 5.936], [-4.167, 6.256, 5.934], [-4.201, 10.422, 5.942], [0.025, 2.094, 5.935], [-6.24, 6.217, 7.406], [2.036, 6.257, 7.388], [-2.063, 2.079, 7.385], [-2.068, 6.316, 7.346], [-2.091, 10.474, 7.359], [2.048, 4.138, 8.861], [1.992, 8.341, 8.872], [-6.254, 4.138, 8.918], [-2.012, 8.412, 8.98], [-2.067, 4.235, 8.974], [-4.247, 12.344, 10.247], [-4.274, 8.479, 10.348], [0.075, 3.702, 10.412], [-4.236, 3.77, 10.501], [0.153, 9.162, 10.55], [-1.952, 6.378, 10.618], [-4.197, 6.29, 11.831], [-4.422, 10.473, 12.04], [-0.247, 1.636, 12.022], [-0.223, 5.484, 12.258], [-0.903, 8.197, 13.179], [-4.499, 3.326, 13.253], [-2.556, 1.622, 13.408], [-3.859, 8.343, 13.479], [-7.076, 3.842, 13.515], [1.746, 6.651, 13.612], [0.62, 3.454, 13.609], [-2.497, 5.126, 13.765], [3.301, 8.127, 15.754], [-6.7, 5.958, 15.817], [-5.869, 8.981, 15.778], [-2.714, 9.834, 15.792], [-1.299, 2.881, 15.855], [-4.499, 3.686, 15.885], [-0.429, 5.825, 15.876], [0.347, 8.892, 15.95], [-3.496, 6.652, 15.988], [-1.306, 10.341, 18.343], [0.205, 1.194, 18.357], [-2.269, 4.557, 18.172], [-4.774, 7.845, 18.328], [1.193, 6.973, 18.132], [-5.213, 4.937, 18.836], [0.641, 4.099, 18.816], [-1.777, 7.45, 18.828], [-4.229, 10.76, 18.665], [-2.645, 1.585, 18.866], [-6.835, 3.636, 20.887], [-0.966, 2.854, 20.947], [-3.455, 6.156, 20.866], [2.388, 5.355, 20.811], [-0.124, 8.668, 20.936], [-3.882, 3.246, 21.434], [-6.391, 6.586, 21.43], [-0.534, 5.763, 21.42], [-3.052, 9.078, 21.422], [2.781, 8.257, 21.433], [-5.142, 4.916, 23.804], [0.712, 4.092, 23.821], [-1.799, 7.41, 23.823], [-4.301, 10.761, 23.81], [-2.635, 1.578, 23.835], [-1.381, 10.332, 23.818], [0.29, 1.169, 23.825], [-2.218, 4.496, 23.84], [-4.719, 7.841, 23.797], [1.126, 7.002, 23.828], [-6.786, 3.651, 26.185], [-0.956, 2.839, 26.209], [-3.486, 6.182, 26.194], [2.384, 5.314, 26.221], [-0.128, 8.664, 26.214], [-3.892, 3.267, 26.772], [-6.383, 6.588, 26.813], [-0.557, 5.752, 26.798], [-3.033, 9.073, 26.77], [2.818, 8.232, 26.703], [-5.122, 4.927, 28.901], [0.657, 4.042, 28.929], [-1.816, 7.413, 28.895], [-4.278, 10.758, 28.808], [-2.623, 1.538, 28.755], [-1.362, 10.308, 29.42], [0.325, 1.138, 29.261], [-2.25, 4.527, 29.369], [-4.738, 7.887, 29.494], [1.125, 6.926, 29.352]]}, "structure_relaxed_in_r2scan": {"lattice_angstrom": [[4.174, 8.349, 0.0], [-8.349, 4.174, 0.0], [1.435, 0.731, 47.812]], "species": ["Sn", "Sn", "Sn", "Sn", "Sn", "Sn", "Sn", "Sn", "Sn", "P", "P", "Sc", "Sc", "Sc", "Sc", "Sc", "Sn", "P", "P", "P", "P", "P", "In", "In", "In", "In", "In", "P", "P", "P", "P", "P", "In", "In", "In", "In", "In", "P", "P", "P", "P", "P", "In", "In", "In", "In", "In", "P", "P", "P", "P", "P", "In", "In", "In", "In", "In", "P", "P", "P", "P", "P", "In", "In", "In", "In", "In", "P", "P", "P", "P", "P", "In", "In", "In", "In", "In", "P", "P", "P", "P", "P", "In", "In", "In", "In", "In", "P", "P", "P", "P", "P", "In", "In", "In", "In", "In", "Sc", "P", "P", "P", "P", "Sn", "P", "Sc", "Sc", "Sc", "Sc", "Sc", "Sc", "Sn", "Sn", "Sn", "Sn", "Sn", "Sn", "Sn", "Sn", "Sn", "Sc", "Sc", "Sc", "Sc", "Sc", "Sn", "Sn", "Sn", "Sn", "Sn", "Sn", "Sn", "Sn", "Sn", "Sn", "Sc", "Sc", "Sc", "Sc", "Sc", "Sn", "Sn", "Sn", "Sn", "Sn", "Sn", "Sn", "Sn", "Sn", "Sn", "Sc", "Sc", "Sc", "Sc", "Sc", "Sn", "Sn", "Sn", "Sn", "Sn", "Sn", "Sn", "Sn", "Sn", "Sn", "Sc", "Sc", "Sc", "Sc", "Sc"], "cartesian_positions_angstrom": [[-0.671, 10.534, -16.227], [1.407, 7.885, -16.247], [-3.83, 11.228, -16.09], [-1.616, 7.587, -16.137], [0.042, 1.82, -15.993], [0.897, 4.833, -15.989], [-5.261, 5.536, -15.905], [-4.565, 8.399, -15.863], [-2.276, 4.442, -15.873], [-1.99, 10.924, -14.047], [2.037, 8.697, -13.877], [2.194, 6.178, -13.609], [-0.451, 3.889, -13.512], [-4.19, 4.129, -13.458], [-0.437, 8.68, -13.408], [-7.979, 4.363, -13.388], [-3.444, 8.335, -13.125], [-0.046, 6.165, -12.126], [-4.205, 6.18, -11.861], [-4.258, 10.53, -11.813], [0.055, 2.13, -11.744], [-4.132, 2.218, -11.717], [-2.078, 6.17, -10.428], [1.938, 6.237, -10.36], [-2.075, 10.476, -10.319], [-6.225, 6.296, -10.302], [-2.046, 2.054, -10.296], [-2.083, 8.306, -8.931], [2.06, 8.302, -8.848], [2.083, 4.198, -8.826], [-2.056, 4.164, -8.827], [-6.278, 4.199, -8.816], [-0.032, 8.35, -7.398], [-4.166, 4.179, -7.384], [-4.144, 8.348, -7.41], [-0.022, -0.02, -7.376], [0.006, 4.173, -7.351], [-4.177, 2.085, -5.902], [-4.174, 6.27, -5.902], [-4.168, 10.418, -5.896], [-0.006, 2.073, -5.891], [-0.001, 6.273, -5.89], [2.087, 6.262, -4.428], [-2.087, 2.087, -4.428], [-2.087, 6.262, -4.428], [-2.087, 10.436, -4.428], [-6.262, 6.262, -4.428], [2.087, 8.349, -2.952], [-2.087, 4.174, -2.952], [-2.087, 8.349, -2.952], [-6.262, 4.174, -2.952], [2.087, 4.174, -2.952], [-4.174, 8.349, -1.476], [0.0, 0.0, -1.476], [0.0, 4.174, -1.476], [0.0, 8.349, -1.476], [-4.174, 4.174, -1.476], [-4.174, 10.436, 0.0], [0.0, 2.087, 0.0], [0.0, 6.262, 0.0], [-4.174, 2.087, 0.0], [-4.174, 6.262, 0.0], [-2.087, 6.262, 1.476], [-2.087, 10.436, 1.476], [-6.262, 6.262, 1.476], [2.087, 6.262, 1.476], [-2.087, 2.087, 1.476], [-2.087, 8.349, 2.952], [-6.262, 4.174, 2.952], [2.087, 4.174, 2.952], [2.087, 8.349, 2.952], [-2.087, 4.174, 2.952], [0.0, 4.174, 4.428], [0.0, 8.349, 4.428], [-4.174, 4.174, 4.428], [-4.174, 8.349, 4.428], [0.0, 0.0, 4.428], [-0.009, 6.263, 5.888], [-4.163, 2.093, 5.925], [-4.172, 6.253, 5.914], [-4.208, 10.429, 5.927], [0.008, 2.097, 5.919], [-6.247, 6.215, 7.403], [2.029, 6.279, 7.409], [-2.068, 2.086, 7.417], [-2.076, 6.287, 7.355], [-2.099, 10.483, 7.366], [2.044, 4.144, 8.84], [1.969, 8.352, 8.89], [-6.278, 4.151, 8.914], [-2.035, 8.392, 8.929], [-2.078, 4.227, 8.996], [-4.266, 12.333, 10.272], [-4.277, 8.479, 10.333], [0.071, 3.674, 10.419], [-4.253, 3.754, 10.521], [0.073, 9.156, 10.545], [-1.925, 6.417, 10.64], [-4.196, 6.305, 11.787], [-4.478, 10.448, 12.04], [-0.231, 1.595, 12.074], [-0.198, 5.465, 12.234], [-0.905, 8.205, 13.245], [-4.45, 3.364, 13.242], [-2.505, 1.656, 13.474], [-3.862, 8.319, 13.45], [-7.108, 3.788, 13.594], [1.708, 6.647, 13.643], [0.653, 3.457, 13.597], [-2.467, 5.131, 13.74], [3.25, 8.133, 15.77], [-6.679, 6.015, 15.825], [-5.854, 9.014, 15.789], [-2.705, 9.774, 15.75], [-1.244, 2.897, 15.864], [-4.429, 3.669, 15.88], [-0.429, 5.824, 15.856], [0.327, 8.907, 15.998], [-3.495, 6.66, 15.948], [-1.328, 10.339, 18.32], [0.225, 1.156, 18.353], [-2.241, 4.582, 18.132], [-4.749, 7.825, 18.325], [1.213, 6.957, 18.108], [-5.19, 4.926, 18.862], [0.664, 4.091, 18.828], [-1.752, 7.431, 18.816], [-4.235, 10.734, 18.794], [-2.632, 1.598, 18.864], [-6.813, 3.638, 20.919], [-0.966, 2.865, 20.923], [-3.447, 6.16, 20.861], [2.386, 5.339, 20.858], [-0.116, 8.66, 20.905], [-3.878, 3.228, 21.445], [-6.391, 6.582, 21.429], [-0.537, 5.761, 21.437], [-3.039, 9.067, 21.43], [2.792, 8.266, 21.415], [-5.139, 4.915, 23.798], [0.71, 4.085, 23.813], [-1.799, 7.414, 23.813], [-4.295, 10.76, 23.809], [-2.632, 1.583, 23.842], [-1.38, 10.331, 23.82], [0.293, 1.163, 23.819], [-2.212, 4.501, 23.825], [-4.728, 7.844, 23.784], [1.132, 7.004, 23.824], [-6.797, 3.656, 26.161], [-0.949, 2.838, 26.179], [-3.48, 6.176, 26.162], [2.388, 5.317, 26.207], [-0.125, 8.657, 26.213], [-3.89, 3.254, 26.723], [-6.38, 6.585, 26.771], [-0.554, 5.75, 26.775], [-3.045, 9.076, 26.737], [2.82, 8.241, 26.707], [-5.09, 4.936, 28.829], [0.674, 4.046, 28.837], [-1.833, 7.422, 28.84], [-4.282, 10.754, 28.788], [-2.62, 1.546, 28.725], [-1.381, 10.323, 29.373], [0.357, 1.128, 29.269], [-2.22, 4.535, 29.314], [-4.758, 7.881, 29.488], [1.119, 6.94, 29.33]]}}], "notes_on_the_results": {"notes": ["in cells 1 and 2 the two interfaces together are rich in the semiconductor's anions, as the search could choose among a face's endings and add atoms; a real contact with fewer to draw on could have another barrier", "at electron barriers under 0.09 eV the Fermi level is inside r²SCAN's own conduction band, whose electrons may hold the barrier up", "in 1 of its 2 cells the two crystals have mixed, so the interface isn't abrupt: the barrier there is that of the mixed layer found, and not of the contact's own crystal and face, and the interface energy includes the heat of that reaction, as far as this thin cell and short search let it go", "the search could add or remove atoms at the chemical potentials given, as if from a reservoir, and the interface energy includes what that gained; had the two crystals been their only source, with pure elements left over, the same cells would give 0.69 J/m², or less if those elements reacted in turn"]}, "run_times": ["structure search with the learned potential PET-MAD, 2 runs (108 to 169 atoms): 875 to 1,032 s each on 16 vCPUs (AMD EPYC).", "r²SCAN relaxation in our DFT code, 2 runs (108 to 169 atoms): 107 to 215 s each on 16 vCPUs (Intel Xeon).", "r²SCAN single point in our DFT code (108 atoms): 371 s on 16 vCPUs (AMD EPYC).", "r²SCAN single point in our DFT code (169 atoms): 240 s on 60 vCPUs (Intel Xeon)."]}